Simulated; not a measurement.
{"formula": "TaV2Al4", "space_group": "I4/mmm", "property": "plasma frequency and Fermi velocity", "method": {"name": "r²SCAN", "program": "The DFT code and BoltzTraP2 26.3.1", "known_error": "In our tests on 28 metals, its plasma frequencies missed the measured ones by 13% in the median and were mostly too high, most of all in the magnets Fe and FeSn, at 1.7 and 2.6 times the measured."}, "notes": ["BoltzTraP2 interpolated the bands from 245 irreducible k-points. The sums over the Fermi surface are at 300 K, without spin–orbit coupling. The plasma frequency is Drude's, unscreened. All electrons are taken to have one mean free path λ, which isn't calculated. Correlations that make electrons heavier are left out.", "These are the figures of the magnetic order that is given, and can change much with that order.", "The remaining notes are on the crystal's structure and ground state.", "r²SCAN can give a metal moments that are too large, or that the real one lacks, and can choose the wrong order."], "structure": {"cell": {"a": 6.461, "c": 5.094}, "sites": [["Ta", "2a", 0, 0, 0], ["V", "4d", 0, 0.5, 0.25], ["Al", "8h", 0.3019, 0.3019, 0]], "relaxed_in": "r²SCAN", "starting_structure": "a calculated one from the Alexandria database"}, "values": {"plasma_frequency_eV": 2.3, "rms_fermi_velocity_1e5_m_per_s": 2.26, "resistivity_times_mean_free_path_1e-16_ohm_m2": 23.9, "lowest_plasma_frequency_eV": 1.99, "highest_plasma_frequency_eV": 2.44, "resistivity_times_mean_free_path_along_best_axis_1e-16_ohm_m2": 21.9, "resistivity_times_mean_free_path_along_worst_axis_1e-16_ohm_m2": 29.4}, "ground_state": {"method": "r²SCAN", "program": "dft", "energy_above_hull_meV_per_atom": 42, "magnetic_order": "antiferromagnetic"}, "notes_on_the_results": {"notes": ["The plasma frequency is 2.44 eV in the ab plane and 1.99 along c, with a root mean square of 2.30. On their own k-mesh, these sums have 0.60 states per eV and atom at the Fermi level.", "The resistivity times λ is 21.9 × 10⁻¹⁶ Ω m² in the ab plane and 29.4 along c, with a harmonic mean of 23.9."]}, "run_times": {"this_property": ["r²SCAN single point with band energies, 5 runs (14 atoms, 432 k-points, spin-polarised): from 17 s (bands at 48 k-points) to 27 s (bands at 320 k-points) on 16 vCPUs (AMD EPYC), summing to 1.9 min.", "BoltzTraP2, band interpolation and Boltzmann transport, 3 runs (14 atoms, 12 bands): from 3 s (245 irreducible k-points) to 4 s (105 irreducible k-points) on 4 vCPUs (AMD EPYC), summing to 11 s.", "Together these used 31 vCPU-minutes."]}}